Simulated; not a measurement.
{"formula": "MgPdSi2", "space_group": "P2_1/m", "property": "relaxed structure and formation energy", "method": {"name": "r²SCAN", "program": "dft", "known_error": "On alloys and other crystals with few anions or none in our tests, it missed measured formation enthalpies by 0.05 eV per atom and volumes by 1.5% on average. Its competing phases and elements may have used any of our builds. Put on one zero, their energies agreed within 0.13 meV per atom in nine of ten, but about one magnetic run in fifty ended in another state."}, "notes": ["A learned potential took the relaxation's first steps, and DFT finished it. No distortion of lower symmetry was looked for, except any that an order of spins or orbitals brings, so the crystal may be unstable against one.", "The hull is built from a list of measured and predicted phases of these elements, in the same method. Most of those were relaxed by a learned potential and then loosely by DFT, which in a few left the potential's cell as it was.", "In our tests the cohesive energies of 22 transition metals missed by 0.4 eV per atom on average, and a compound carries its elements' errors in proportion.", "The states at the Fermi level are averaged over about 0.1 eV.", "A label such as Si1 counts that element's sites, in the structure's order.", "The formation energy is relative to hcp Mg, fcc Pd (ferromagnetic in r²SCAN, unlike the real metal; the moments lower that metal by about 10 meV per Pd atom) and diamond Si.", "Our list of phases has no other structure of this formula, so none was compared."], "structure": {"cell": {"a": 3.814, "b": 3.69, "c": 9.406, "beta": 96.35}, "sites": [["Mg", "2e", 0.1575, 0.25, 0.2127], ["Pd", "2e", 0.3, 0.25, 0.6767], ["Si", "2e", 0.4055, 0.25, 0.932], ["Si", "2e", 0.7509, 0.25, 0.5022]], "relaxed_in": "r²SCAN", "before_relaxation": {"source": "a calculated one from the Alexandria database", "space_group": "P2_1/m", "cell": {"a": 3.806, "b": 3.706, "c": 9.507, "beta": 95.09}, "sites": [["Mg", "2e", 0.1648, 0.25, 0.2145], ["Pd", "2e", 0.3015, 0.25, 0.6796], ["Si", "2e", 0.3938, 0.25, 0.9339], ["Si", "2e", 0.7563, 0.25, 0.502]]}}, "values": {"formation_energy_eV_per_atom": -0.314, "energy_above_hull_meV_per_atom": 111, "cohesive_energy_eV_per_atom": 4.1, "band_gap_eV": 0.0, "states_at_fermi_level_per_eV_per_atom": 0.23, "unenhanced_sommerfeld_coefficient_mJ_per_K2_per_mol_of_atoms": 0.53, "density_g_per_cm3": 4.72, "volume_Å3_per_atom": 16.45, "magnetic_order": "none", "dimensions_of_bonding": 3, "is_polar": false, "nearest_neighbours_Å": {"Si–Si": 2.31, "Pd–Si": 2.39, "Mg–Pd": 2.82}, "neighbours": {"Mg": "4 Pd (2 at 2.82 and 2 at 2.88 Å) and 9 Si at 2.90 to 3.34 Å [1 more Si at 3.68 Å]", "Pd": "5 Si at 2.39 to 2.51 Å and 4 Mg (2 at 2.82 and 2 at 2.88 Å)", "Si1": "2 Si at 2.31 Å, 1 Pd at 2.39 Å and 5 Mg (1 at 2.90, 2 at 2.92 and 2 at 3.04 Å)", "Si2": "4 Pd (2 at 2.49, 1 at 2.50 and 1 at 2.51 Å), 4 Si (2 at 2.65 and 2 at 2.66 Å) and 4 Mg (2 at 3.24, 1 at 3.28 and 1 at 3.34 Å)"}, "shortest_distances_of_other_pairs_Å": {"Mg–Mg": 3.69, "Pd–Pd": 3.69}, "lowest_mixture_of_other_formulas": [{"formula": "Mg4Pd4Si3", "space_group": "C2/c", "share_of_atoms": 0.688, "formation_energy_eV_per_atom": -0.617, "structure_is_by_analogy": true}, {"formula": "Si", "share_of_atoms": 0.312}], "energy_above_that_mixture_meV_per_atom": 111}, "notes_on_the_results": {"notes": ["No moments survive from a start with parallel spins."]}, "run_times": {"relaxation_and_ground_state": ["The learned potential PET-MAD, first guess at the structure, which DFT may not use (8 atoms): 14 s on 4 vCPUs (Intel Xeon).", "r²SCAN single point, 3 runs (8 atoms): from 10 s (240 k-points, light settings) to 16 s (240 k-points, spin-polarised, light settings) on 4 vCPUs (AMD EPYC), summing to 38 s.", "r²SCAN single point (8 atoms, 720 k-points): 9 s on 16 vCPUs (AMD EPYC).", "r²SCAN relaxation, 2 runs (8 atoms): 11 s (280 k-points, 8 steps) and 16 s (720 k-points, 6 steps) on 16 vCPUs.", "r²SCAN single point with band energies (8 atoms, 336 k-points, bands at 465 k-points): 11 s on 16 vCPUs (AMD EPYC).", "Together these used 16 vCPU-minutes."]}}